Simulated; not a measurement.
{"step": "(CH3)3CNH2* → (CH3)3CNH* + H*", "face": "tetragonal WSi₂(112)", "about": "Part of a network of reactions for the thermal atomic layer deposition of WSi2 on itself. The slab was cut from the crystal at rev-vdW-DF2's lattice (a = 3.226, c = 7.858 Å), and is 8.4 Å thick, with its lowest 57% of atoms held and Si outermost. In rev-vdW-DF2 it had the lowest surface energy of 19 endings of 9 low-index faces that aren't polar, each in its smallest cell, at chemical potentials midway between those of the film's equilibria with its two neighbouring solids. In rev-vdW-DF2's tests of this slab with Cl, CO and an adatom, a finer k-mesh than the energies' moved an energy of adsorption by up to 0.005 eV (0.3%), a wider cell (where the site was the same) by 0.04 eV (2.4%), and more held layers by 0.09 eV (5.5%), where the percentages are of those energies' mean size. Its outer atoms shift off their symmetric places, in patterns that lie within 0.02 eV a cell of one another. The film is taken to be this form of the crystal, though it may grow in another, or be amorphous.", "method": "Plane-wave PAW DFT in our DFT code. rev-vdW-DF2 made the structures and vibrations, from starts that learned potentials proposed, and r²SCAN+rVV10, optB88-vdW and RPBE are single points on those structures. optB88-vdW is close kin to rev-vdW-DF2, so their agreement shows little, and RPBE has no dispersion, so it binds large fragments too weakly. A star marks what is adsorbed. Each fragment is alone in its cell on a clean face, where a film that grows is crowded and rough. Energies are electronic, with no zero-point energy unless they say so. The slab is W24Si60, with its lowest 48 atoms held, in a cell of 1.24 nm² by 27.5 Å, with a dipole correction. Its k-mesh is 2×2 shifted for structures and 3×3 for energies, which are extrapolated from a Gaussian smearing of 0.2 eV. Each energy had a search for lower electronic states. rev-vdW-DF2's also tested for a magnet, and the other methods have spin only where it found one. Wavenumbers are with the slab held still, so by the reduced mass the stretch of a bond to one of its atoms is too low, by up to about half where that atom is much the lighter. Reactants and products are each at their lowest found, and apart, from runs that aren't among those timed here. Free molecules and solids were relaxed in rev-vdW-DF2 too, in cells and meshes of their own, and each method has one cutoff for them and the slab. Atoms count as bonded within 1.22 times the sum of their covalent radii plus 0.1 Å, and hollows of different stacking aren't told apart.", "search": "The learned potential PET-MAD began 18 scans and 40 guesses with the bonds half made, and refined the lowest, which it also tried at 24 other places. Another learned potential climbed from 32 copies of the lowest tops. DFT tried 3 of the lowest paths, and a lower one may exist. Moves between sites and conformers are taken to be faster than the step. One calculator jumped between all these structures, which is the likely cause of any warning on its trajectory's energy.", "known_errors": ["Against 15 barriers of small molecules on Ru, Rh, Ir and NiAl, derived from measurements (three are those of functionals that match molecular beams, one of them RPBE), the mean absolute error was 0.41 eV (46% of the mean size) in rev-vdW-DF2, 0.50 (55%) in r²SCAN+rVV10, 0.35 (39%) in optB88-vdW and 0.16 (18%) in RPBE. On average rev-vdW-DF2 put the 7 from the gas 0.56 eV (77%) too low, the 5 splittings on the surface 0.29 eV (31%) too low and the 3 recombinations 0.28 eV (22%) too high. In rev-vdW-DF2, 29 differences between them of over 0.2 eV (0.87 on average) were 58% off, and 86% had the right sign. So rev-vdW-DF2 missed our pass mark (0.2 eV and 25%, with differences under 50% off and 85% right in sign). RPBE met it. Trends between faces are barely tested. No measured case had a halogen, a precursor or a large ligand, or was on Mo or a silicide.", "A random 162 steps were searched again on PET-MAD alone, about three times as hard and from another seed. In rev-vdW-DF2 its top was over 0.1 eV lower (about 14% of a typical barrier) in 24, and that much higher in 11. Only 10 of the lower ones were converged saddles that lead to the products, and those were at most 0.5 eV lower.", "As a test of the program alone, VASP made r²SCAN+rVV10 single points on the same structures for 1099 steps of smaller fragments without spin. Its barriers differed from our DFT code's by a mean 0.004 eV (0.6% of their mean size), and by at most 0.03."], "outcome": "The top is a saddle that was converged on DFT's forces, with a negative curvature along its mode. DFT relaxations from its two sides gave the structures before and after it. Those could stop at 0.05 eV/Å, so either may be a shelf and no true minimum.", "top_above_the_reactants_eV": {"rev-vdW-DF2": 1.0, "r²SCAN+rVV10": 1.09, "optB88-vdW": 0.99, "RPBE": 1.06, "range": "0.10 eV, 10% of their mean size (0.10 eV without RPBE)"}, "top_above_the_free_molecule_eV": {"rev-vdW-DF2": -0.41, "r²SCAN+rVV10": -0.48, "optB88-vdW": -0.45, "RPBE": 0.49, "range": "0.97 eV, 212% of their mean size (0.07 eV without RPBE)", "signs": "differ, but only by RPBE's"}, "reaction_energy_eV": {"rev-vdW-DF2": -0.44, "r²SCAN+rVV10": -0.47, "optB88-vdW": -0.52, "RPBE": -0.48, "range": "0.08 eV, 17% of their mean size (0.08 eV without RPBE)", "signs": "agree"}, "rates": {"about": "By transition-state theory, at kT/h over the highest in free energy of the top and the two sides, with no tunnelling, diffusion or count of equivalent paths. Where two fragments meet, a constant is per site, and is to be multiplied by both coverages. The adsorbate's atoms vibrate harmonically on a rigid slab, with imaginary modes and those under 50 cm⁻¹ raised to that, which understates the entropy of what is loosely bound.", "°C": [200, 300, 400], "forward": {"rev-vdW-DF2_zero_point_change_to_the_top_eV": -0.22, "rev-vdW-DF2_prefactor_over_the_top_at_300_°C_per_s": "5.2e+12", "log10_rate_constant_per_s": {"rev-vdW-DF2": [4.4, 5.9, 7.0], "r²SCAN+rVV10": [3.4, 5.1, 6.3], "optB88-vdW": [4.4, 5.9, 7.0], "RPBE": [3.7, 5.3, 6.5], "range": [1.0, 0.8, 0.7], "range_without_RPBE": [1.0, 0.8, 0.7]}}, "backward": {"rev-vdW-DF2_zero_point_change_to_the_top_eV": -0.06, "rev-vdW-DF2_prefactor_over_the_top_at_300_°C_per_s": "2.8e+12", "log10_rate_constant_per_s": {"rev-vdW-DF2": [-2.3, 0.3, 2.1], "r²SCAN+rVV10": [-3.6, -0.8, 1.2], "optB88-vdW": [-3.1, -0.4, 1.5], "RPBE": [-3.4, -0.6, 1.3], "range": [1.3, 1.1, 0.9], "range_without_RPBE": [1.3, 1.1, 0.9]}}, "from_the_gas": {"about": "Of an ideal gas that is trapped at every collision, and then either leaves or takes this step, on 15 sites a nm².", "collisions_per_site_and_s_at_10_Pa": [9400.0, 8600.0, 7900.0], "log10_chance_per_collision": {"rev-vdW-DF2": [0.0, -0.2, -0.5], "r²SCAN+rVV10": [0.0, -0.1, -0.2], "optB88-vdW": [0.0, -0.1, -0.3], "RPBE": [-8.5, -7.7, -7.1], "range": [8.5, 7.6, 6.9], "range_without_RPBE": [0.0, 0.1, 0.3]}}}, "in_rev-vdW-DF2": {"apart": {"(CH3)3CNH2*": "N to 1 Si", "(CH3)3CNH*": "N to 1 Si", "H*": "H to 1 Si"}, "along_the_path": {"before": {"eV_against_the_top_on_the_structures_mesh": -1.0, "parting_N14–H15_Å": 1.03, "bonded": "N to 1 Si"}, "top": {"eV_against_the_top_on_the_structures_mesh": 0.0, "parting_N14–H15_Å": 1.53, "bonded": "N to 1 Si; H to 1 Si"}, "after": {"eV_against_the_top_on_the_structures_mesh": -0.81, "parting_N14–H15_Å": 3.12, "bonded": "N to 1 Si; H to 1 Si"}}, "at_the_top": {"bonds_to_the_slab_Å": {"N14–Si(s)": [1.83], "H15–Si(s)": [1.71]}, "own_bonds_Å": {"C1–C5": 1.53, "C5–C6": 1.53, "C5–C10": 1.54, "C5–N14": 1.49}, "bader_charge_e": -0.64, "bader_charges_e": {"C1": 0.02, "C5": 0.34, "C6": 0.01, "C10": 0.01, "N14": -1.31}, "work_function_eV": {"clean": 4.63, "with_it": 3.95}, "largest_move_of_a_slab_atom_Å": 0.36, "wavenumbers_cm-1": "1093i 47 49 66 146 175 220 241 280 285 339 370 444 454 590 649 757 897 902 913 930 934 1012 1018 1060 1168 1182 1210 1320 1346 1348 1377 1422 1427 1431 1446 1452 1460 2924 2935 2940 2993 3001 3005 3008 3017 3020 3327", "structure_Å": "C1 0.00 0.00 4.12; H2 0.41 0.40 5.06; H3 -1.01 0.42 3.97; H4 -0.09 -1.09 4.22; C5 0.91 0.36 2.94; C6 1.01 1.88 2.80; H7 1.44 2.32 3.71; H8 0.01 2.33 2.64; H9 1.65 2.16 1.95; C10 2.31 -0.25 3.13; H11 2.24 -1.35 3.22; H12 2.96 -0.02 2.27; H13 2.78 0.14 4.04; N14 0.28 -0.20 1.71; H15 -0.82 0.56 0.95; H16 -0.27 -1.04 1.93; Si(s) 1.03 -0.41 0.06; Si(s) -1.79 0.54 -0.46"}}, "notes": ["No barrier was sought between the gas and its adsorbed state."], "run_times": ["a search for a fragment's poses with the learned potential PET-MAD (100 atoms): 750 s on 16 vCPUs (AMD EPYC).", "a search for a step's saddles with the learned potential PET-MAD (100 atoms): 505 s on 16 vCPUs (Intel Xeon).", "rev-vdW-DF2 search for a saddle and its ends in our DFT code, with the learned potential PET-MAD choosing the steps (100 atoms): 1,727 s on 16 vCPUs (Intel Xeon).", "rev-vdW-DF2 relaxation of a slab in our DFT code (84 atoms): 26 s on 16 vCPUs (AMD EPYC).", "rev-vdW-DF2 single point on a slab in our DFT code, with a search for lower electronic states, 3 runs (84 to 100 atoms): 15 to 684 s each on 16 vCPUs (AMD EPYC, Intel Xeon).", "r²SCAN+rVV10 single point on a slab in our DFT code, with a search for lower electronic states, 2 runs (84 to 100 atoms): 90 to 205 s each on 16 vCPUs (AMD EPYC, Intel Xeon).", "optB88-vdW single point on a slab in our DFT code, with a search for lower electronic states, 2 runs (84 to 100 atoms): 30 to 107 s each on 16 vCPUs (AMD EPYC, Intel Xeon).", "RPBE single point on a slab in our DFT code, with a search for lower electronic states, 2 runs (84 to 100 atoms): 39 to 78 s each on 16 vCPUs (Intel Xeon).", "searches for saddles and their ends with a learned potential, and not DFT (100 atoms): 19 s on one shared H100.", "rev-vdW-DF2 force constants of an adsorbate by finite differences in our DFT code, 3 runs (100 atoms): 411 to 2,408 s each on 16 vCPUs (AMD EPYC, Intel Xeon)."]}